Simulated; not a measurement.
{"film": "amorphous In₂O₃", "guest": "Na", "charge": "+1", "method": "Plane-wave PAW DFT in our DFT code, at Γ, in fixed periodic cells with one added atom of the guest. Many starts were proposed by a learned potential, and r²SCAN found every structure here, with a cutoff of 330 eV, coarse grids and a held total spin. Energies are single points at those structures, with a free spin and the program's search for lower electronic states, in r²SCAN, r²SCAN+rVV10 and PBEsol at 570 eV, and in HSE06 and DD-PBE0 at 510 eV. (The cutoffs are smooth, and the program's warnings quote their upper ends, 10% higher.) Another method may prefer another site, spin or path than r²SCAN's. DD-PBE0 is PBE0 with 1/ε∞ of exact exchange, here 0.23. A full shell with a wide gap was tested for a magnetic state only in r²SCAN. There is no spin–orbit coupling, and no thermal or zero-point term. A cell's highest filled and lowest empty Kohn–Sham levels are given where they lie at the guest, shifted for its images, which can put them outside the gap.", "cells": "The film is modelled by 6 periodic cells, with no surface, which were chosen from 8 for a low energy and a wide gap. First the learned potential PET-MAD-S 1.6 quenched them from the melt at a median rate of about 60 K/ps, with springs to keep hot anions from pairing. r²SCAN, in an earlier build of our DFT code, then aged each by keeping whichever of over 100 local disturbances lowered it, and r²SCAN+rVV10 relaxed it to zero stress. This record uses 2 of them.", "check_against_measurements": "This film and charge haven't been checked. In the method's main check, which it missed, singly charged ions' barriers in SiO₂ and As₂Se₃ were about a quarter too low. Six looser comparisons were from 56% too low to 31% too high, and four disputed or doubtful measurements were missed by factors of 2 to 9.", "known_errors": "Cells' barriers scatter by a median 21% of their mean. A missed chain leaves a barrier too high, and a missed site too low. Searched twice as hard from another seed, 11 barriers under 2.8 eV moved by a mean of 7% (37% at worst). Higher ones are usually too high: 11 moved by a mean of 12% (39% at worst), mostly downwards. The RPA, at r²SCAN's structures, differed from 113 full shells' barriers by a mean of 4%, and VASP's r²SCAN from 14 barriers by 1%. In cells four times as large, 9 barriers at charge +1 moved by a mean of 1.4%, and 3 other saddles weren't found again. Real films have rarer and deeper traps, and other defects, than a few small cells do.", "film_alone": {"atoms_in_a_cell": {"In": 42, "O": 63}, "density_g_per_cm3": 7.13, "r²SCAN_permittivity_at_Γ_as_a_median_of_three_cells": {"static": 15.25, "optical": 4.4}, "gap_at_Γ_eV": {"r²SCAN": 1.14, "r²SCAN+rVV10": 1.1, "PBEsol": 0.56, "HSE06": 2.1, "DD-PBE0": 2.64}}, "definitions": "A cell's barrier is the highest top on the lowest chain of hops found that takes the guest from its lowest site to a site at least 10 Å away, and counts from the lowest site. The search, in r²SCAN, pulled the guest from the low sites in many directions, ran elastic bands between some of them, converged the saddles that mattered, and relaxed to both sides of each. The other methods were run only at the first site and r²SCAN's one or two highest tops, so they can miss their own highest. It's that atom's own barrier, with no field and no other defect. The charge is the whole cell's, and the barrier has no correction for its images. The film's strain energy is that of its atoms as they stand, with the guest taken away, over the untouched film. Its lasting change compares the last site with the first, each emptied and relaxed. Two of the film's atoms count as bonded up to 0.33 Å over their covalent radii's sum, unless both are Si, Ge, B or P and they share two or more N, O or C neighbours. A bond is listed as broken or made only if their distance also changes by over 0.5 Å, and a metal's contacts with metals, Si or Ge aren't listed.", "this_charge's_mean_energy_over_the_stablest_at_mid-gap_eV": {"r²SCAN": 0.0, "HSE06": 0.0}, "mean_barrier_eV": {"r²SCAN": 2.13, "r²SCAN+rVV10": 2.13, "PBEsol": 2.02, "HSE06": 2.1, "DD-PBE0": 2.12}, "methods_spread_percent_of_r²SCAN's": 5, "methods_agree_on_the_cells'_order": true, "rates": {"about": "log₁₀ of the rate a second of such a move, from each method's mean barrier, with an assumed prefactor of 10¹³ a second, no field, and the film and the charge unchanged. An error of 0.2 eV is 1.5 powers of ten at 400 °C.", "100 °C": {"r²SCAN": -15.8, "r²SCAN+rVV10": -15.8, "PBEsol": -14.3, "HSE06": -15.4, "DD-PBE0": -15.6, "r²SCAN's_slowest_and_fastest_cells": [-18.1, -13.4]}, "400 °C": {"r²SCAN": -2.9, "r²SCAN+rVV10": -2.9, "PBEsol": -2.1, "HSE06": -2.7, "DD-PBE0": -2.9, "r²SCAN's_slowest_and_fastest_cells": [-4.2, -1.6]}}, "by_cell": {"cell 1": {"search": "248 pulls and 13 bands met 91 sites and 26 converged saddles, in 7,454 force calls, of which the last 4,108 gained little or nothing.", "barrier_eV": {"r²SCAN": 1.95, "r²SCAN+rVV10": 1.95, "PBEsol": 1.9, "HSE06": 2.01, "DD-PBE0": 2.0}, "r²SCAN": {"lowest_site": {"film's_bonds_changed": "none", "neighbours_Å": "O 2.18, O 2.23, O 2.39, O 2.51, O 2.59, In 2.73, O 2.88, In 2.91", "guest's_Bader_charge_e": 0.86, "cell's_moment_μB": 0, "film's_strain_energy_eV": 0.91, "atoms_within_3.6_Å_of_the_guest_xyz": "O 1.13 1.14 1.48; O 1.35 -1.76 0.20; O -2.19 -0.52 0.80; O 0.33 2.04 -1.41; O 0.58 -0.59 -2.45; In -1.03 0.74 -2.42; In -0.30 -2.67 1.00; O -1.59 2.16 1.03; In -1.20 0.48 2.61; In 2.04 2.10 -0.11; O 0.01 -1.29 2.65; In 2.38 -1.36 -1.61; O 3.27 0.41 -0.77; O -2.04 -1.15 -2.56; In 2.03 -0.07 2.88; O -2.58 1.87 -1.64"}, "highest_top": {"distance_from_the_lowest_site_Å": 8.6, "film's_bonds_changed_since_then": {"broken": {"In–O": 5}, "made": {"In–O": 4}}, "neighbours_Å": "O 2.06, O 2.10, O 2.15, O 2.17, In 2.61, In 2.65, In 2.77", "guest's_Bader_charge_e": 0.83, "cell's_moment_μB": 0, "film's_strain_energy_eV": 2.13, "atoms_within_3.6_Å_of_the_guest_xyz": "O -1.38 -1.12 1.04; O 0.41 1.58 -1.32; O 1.01 0.55 1.82; O 0.59 -1.28 -1.65; In 1.87 1.81 0.17; In -0.18 -2.64 -0.23; In -0.65 0.16 -2.68; In -0.87 0.09 2.71; O 1.20 -2.51 1.35; O -2.69 -0.24 -1.74; In -3.19 0.49 0.13; O 0.48 3.17 1.23; O -2.59 1.12 2.10; O -2.46 2.53 -0.16"}, "hops": [{"top_eV": 1.72, "neighbours_at_the_top_Å": "O 2.18, O 2.18, O 2.18, O 2.36, In 2.54, In 2.57, O 2.70, O 2.75", "next_site_eV": 1.52, "neighbours_there_Å": "O 2.20, O 2.21, O 2.30, O 2.35, O 2.40, O 2.42, In 2.55, In 2.64, In 2.75", "guest_moves_Å": 3.3, "film's_largest_move_Å": 1.0}, {"top_eV": 1.95, "neighbours_at_the_top_Å": "O 2.09, O 2.11, O 2.15, O 2.46, In 2.51, In 2.58, O 2.81", "next_site_eV": 0.39, "neighbours_there_Å": "O 2.21, O 2.24, O 2.32, O 2.39, O 2.50, O 2.54, In 2.71, O 2.75, In 2.76, In 2.93", "guest_moves_Å": 2.6, "film's_largest_move_Å": 1.1}, {"top_eV": 1.45, "neighbours_at_the_top_Å": "O 2.06, O 2.10, O 2.15, O 2.16, In 2.56", "next_site_eV": 0.69, "neighbours_there_Å": "O 2.29, O 2.29, O 2.29, O 2.38, O 2.40, O 2.51, In 2.79, In 2.82, In 2.86", "guest_moves_Å": 3.8, "film's_largest_move_Å": 1.1, "lesser_sites_passed": 2}, {"top_eV": 1.8, "neighbours_at_the_top_Å": "O 2.09, O 2.12, O 2.18, In 2.50, O 2.59, O 2.79", "next_site_eV": 0.76, "neighbours_there_Å": "O 2.28, O 2.28, O 2.29, O 2.33, O 2.35, In 2.79", "guest_moves_Å": 3.2, "film's_largest_move_Å": 0.6}, {"top_eV": 1.95, "neighbours_at_the_top_Å": "O 2.06, O 2.10, O 2.15, O 2.17, In 2.61, In 2.65, In 2.77", "next_site_eV": 0.87, "neighbours_there_Å": "O 2.19, O 2.27, O 2.28, O 2.42, In 2.67, In 2.72, O 2.75, O 2.75, O 2.76, O 2.77, In 2.77", "guest_moves_Å": 3.2, "film's_largest_move_Å": 1.5, "lesser_sites_passed": 1}, {"top_eV": 1.7, "neighbours_at_the_top_Å": "O 2.01, O 2.07, O 2.19, O 2.24, O 2.55, In 2.67, In 2.72", "next_site_eV": 0.67, "neighbours_there_Å": "O 2.09, O 2.17, O 2.30, O 2.42, In 2.63", "guest_moves_Å": 4.3, "film's_largest_move_Å": 0.7, "lesser_sites_passed": 1}], "film's_bonds_changed_at_the_end": {"broken": {"In–O": 1}, "made": {"In–O": 3}}, "lasting_change_in_the_film_eV": 0.0}}, "cell 2": {"search": "4 paths that a learned potential proposed, 196 pulls and 13 bands met 83 sites and 16 converged saddles, in 7,209 force calls, of which the last 3,761 gained little or nothing.", "barrier_eV": {"r²SCAN": 2.3, "r²SCAN+rVV10": 2.32, "PBEsol": 2.15, "HSE06": 2.2, "DD-PBE0": 2.23}, "r²SCAN": {"lowest_site": {"film's_bonds_changed": "none", "neighbours_Å": "O 2.17, O 2.20, O 2.20, O 2.23, O 2.62", "guest's_Bader_charge_e": 0.85, "cell's_moment_μB": 0, "film's_strain_energy_eV": 0.72, "atoms_within_3.6_Å_of_the_guest_xyz": "O 1.86 0.92 0.61; O -1.50 0.95 1.30; O 0.12 -1.18 -1.85; O 0.13 -1.91 1.14; O -0.39 1.92 -1.75; In -1.88 -1.08 1.78; In 1.38 2.46 -0.72; In -2.16 2.02 -0.48; O -2.47 -1.71 -0.23; In 1.07 -2.77 -0.74; In 0.43 0.50 -3.17; In -1.95 -1.37 -2.30; In 2.00 -1.55 2.17; O 2.73 -1.94 0.21; O 2.31 1.19 -2.18; In 3.32 -0.24 -0.87; O -3.06 0.36 -1.73"}, "highest_top": {"distance_from_the_lowest_site_Å": 5.8, "film's_bonds_changed_since_then": {"broken": {"In–O": 3}, "made": {"In–O": 3}}, "neighbours_Å": "O 2.08, O 2.13, O 2.14, O 2.23, In 2.56, O 2.66", "guest's_Bader_charge_e": 0.84, "cell's_moment_μB": 0, "film's_strain_energy_eV": 2.67, "atoms_within_3.6_Å_of_the_guest_xyz": "O 0.65 -1.89 0.55; O -0.11 -0.69 -2.01; O 1.19 1.76 0.24; O -1.91 0.17 1.14; In -0.82 1.99 1.39; O 0.30 0.48 2.60; In -0.83 -2.44 -0.92; In 0.67 2.20 -1.82; O -1.19 2.66 -0.71; O 2.40 0.62 -1.86; In 1.70 -1.33 2.29; In 1.93 -1.38 -2.18; In -1.45 -0.83 2.89; O -3.24 0.32 -1.28; In 3.33 1.27 -0.03"}, "hops": [{"top_eV": 0.73, "neighbours_at_the_top_Å": "O 2.06, O 2.06, O 2.18, O 2.85", "next_site_eV": 0.5, "neighbours_there_Å": "O 2.09, O 2.19, O 2.22, O 2.47, O 2.54, In 2.73, In 2.87, O 2.91", "guest_moves_Å": 2.1, "film's_largest_move_Å": 0.3}, {"top_eV": 1.72, "neighbours_at_the_top_Å": "O 2.12, O 2.13, O 2.34, O 2.45, O 2.48, In 2.91", "next_site_eV": 0.72, "neighbours_there_Å": "O 2.11, O 2.15, O 2.34, O 2.44, O 2.45, O 2.52, In 2.77", "guest_moves_Å": 2.9, "film's_largest_move_Å": 2.4, "lesser_sites_passed": 1}, {"top_eV": 1.06, "top_is": "the highest point of a pull or a band, as no saddle converged", "neighbours_at_the_top_Å": "O 2.02, O 2.10, O 2.19, O 2.74, O 2.80", "next_site_eV": 0.7, "neighbours_there_Å": "O 2.11, O 2.13, O 2.34, O 2.35, O 2.55, In 2.74, O 2.80", "guest_moves_Å": 0.1, "film's_largest_move_Å": 0.6}, {"top_eV": 1.81, "neighbours_at_the_top_Å": "O 2.06, O 2.18, O 2.27, O 2.31, O 2.55, O 2.60, In 2.67, In 2.68", "next_site_eV": 1.35, "neighbours_there_Å": "O 2.09, O 2.14, O 2.33, O 2.41, O 2.50, In 2.69, In 2.69, O 2.78, O 2.80", "guest_moves_Å": 2.3, "film's_largest_move_Å": 2.0}, {"top_eV": 2.3, "neighbours_at_the_top_Å": "O 2.08, O 2.13, O 2.14, O 2.23, In 2.56, O 2.66", "next_site_eV": 0.65, "neighbours_there_Å": "O 2.19, O 2.21, O 2.26, O 2.40, O 2.48, O 2.59", "guest_moves_Å": 3.1, "film's_largest_move_Å": 2.5, "lesser_sites_passed": 1}, {"top_eV": 1.97, "neighbours_at_the_top_Å": "O 2.06, O 2.11, O 2.15, O 2.36, O 2.48", "next_site_eV": 0.53, "neighbours_there_Å": "O 2.11, O 2.23, O 2.25, O 2.40, O 2.56, O 2.62, In 2.79, In 2.81", "guest_moves_Å": 2.5, "film's_largest_move_Å": 2.8, "lesser_sites_passed": 1}], "film's_bonds_changed_at_the_end": {"broken": {"In–O": 3}, "made": {"In–O": 5}}, "lasting_change_in_the_film_eV": 0.0}}}, "run_times": ["further relaxations at one charge, in r²SCAN at the searches' cutoff, in our DFT code, 2 runs (106 atoms): 1,083 to 1,456 s each on 8 vCPUs (AMD EPYC).", "a stretch of the search for hops, in r²SCAN at the searches' cutoff, in our DFT code, 2 runs (106 atoms): 5,886 to 7,314 s each on 8 vCPUs (AMD EPYC).", "a stretch of the search for hops, in r²SCAN at the searches' cutoff, in our DFT code, 3 runs (106 atoms): 2,187 to 7,349 s each on 16 vCPUs (AMD EPYC, Intel Xeon).", "bands that could complete a lower chain, in r²SCAN at the searches' cutoff, in our DFT code, 2 runs (106 atoms): 25 to 34 s each on one H100.", "single points in r²SCAN, with the search for lower states, in our DFT code, 6 runs (105 to 106 atoms): 164 to 589 s each on 8 vCPUs (AMD EPYC, AMD EPYC 9755, Intel Xeon).", "single points in r²SCAN, then r²SCAN+rVV10, then PBEsol, with the search for lower states, in our DFT code, 5 runs (106 atoms): 126 to 301 s each on 8 vCPUs (AMD EPYC, AMD EPYC 9755, Intel Xeon).", "single points in HSE06, then DD-PBE0, with the search for lower states, in our DFT code, 5 runs (106 atoms): 600 to 1,112 s each on 16 vCPUs (AMD EPYC, AMD EPYC 9755, Intel Xeon).", "relaxations of the film with the guest taken out, in r²SCAN at the searches' cutoff, in our DFT code, 2 runs (105 atoms): 437 to 562 s each on 4 vCPUs (Intel Xeon).", "searches for saddles and their ends with a learned potential, and not DFT, 2 runs (106 atoms): 160 to 194 s each on one shared H100.", "saddles from proposed paths, in r²SCAN at the searches' cutoff, in our DFT code (106 atoms): 1,416 s on 8 vCPUs (Intel Xeon)."]}